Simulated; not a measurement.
{"formula": "CsAlSbH", "space_group": "R3m", "property": "band gap", "method": {"name": "HSE06, without phonons or spin–orbit coupling, but for the values that name the coupling", "program": "dft", "known_error": "In our tests on 150 semiconductors to which it gave 1 to 4 eV, HSE06 missed the measured gap by 0.3 eV on average, and was up to about 1 eV too narrow in ionic ones."}, "notes": ["The change that spin–orbit coupling makes to the gap is from HSE06 made self-consistent with it.", "In our tests on 16 gaps under 4 eV, HSE06 with the coupling was 0.2 eV narrower than measured on average, and it can be 1 eV narrower in an ionic crystal.", "Coordinates of k are in the reciprocal axes of the conventional cell."], "structure": {"cell": {"a": 4.415, "c": 20.56}, "sites": [["Cs", "3a", 0, 0, 0], ["Al", "3a", 0, 0, 0.4841], ["Sb", "3a", 0, 0, 0.1935], ["H", "3a", 0, 0, 0.4037]], "relaxed_in": "r²SCAN+rVV10", "starting_structure": "a calculated one from the Alexandria database"}, "values": {"band_gap_eV": 2.4, "gap_type": "indirect", "valence_top_at": "zone-boundary point k = (0, 0, 1.5)", "conduction_bottom_at": "zone-boundary point k = (0.5, 0, 0.5)", "least_direct_gap_eV": 2.48, "least_direct_gap_at": "zone-boundary point k = (0, 0, 1.5)", "band_gap_with_spin_orbit_eV": 2.2, "least_direct_gap_with_spin_orbit_eV": 2.28}, "ground_state": {"method": "r²SCAN+rVV10", "program": "dft", "energy_above_hull_meV_per_atom": 0, "band_gap_eV": 2.03, "band_gap_with_spin_orbit_eV": 1.84, "magnetic_order": "none"}, "run_times": {"this_property": ["HSE06 single point with band energies, 2 runs (4 atoms): 5 s (32 k-points, bands at 1 k-point) and 13 s (108 k-points, bands at 3 k-points) on 16 vCPUs.", "HSE06+SOC single point with band energies (4 atoms, 32 k-points, bands at 1 k-point): 14 s on 16 vCPUs (AMD EPYC).", "Together these used 8.5 vCPU-minutes."]}}